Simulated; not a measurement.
{"formula": "Bi12GeO20", "space_group": "I23", "property": "point defect", "of": {"defect": "V on Ge's site"}, "method": {"name": "HSE06 supercell at one k-point, with the atoms held where r²SCAN left them after a search in PBEsol, and corrected for its size", "program": "VASP 6.6.1, with our DFT code for the band gap and the permittivities, and pydefect 0.10.1 for the correction", "known_error": "Twelve levels of V to Ni in five semiconductors, none an oxide or halide, lay 0.2 eV too near the valence band on average and up to 0.75."}, "notes": ["Charges from +1 to −1 were calculated, in a supercell of 66 atoms whose images lie 10.2 Å apart. There, at one mean-value k-point, away from Γ, VASP relaxed eleven defect structures with PBEsol, and then, with r²SCAN, the best at each charge that the defect held. A relaxation stops, often at its first step in the second functional, once it is predicted to gain under 4 meV more in the first or 8 meV in the second, and that gain is counted. One that runs out of steps may have up to 50 meV left. The size correction (after Kumagai and Oba) uses a static permittivity of 37.", "Where V has a partly filled d or f shell, its levels are less sure, since its structures and spins are r²SCAN's, and a hybrid too can misplace such a shell.", "Only the nearest neighbours are listed, so longer bonds may be left out.", "In such a compound of Bi, HSE06's gap may be too wide as well as too narrow, and the levels' depths err with it.", "The remaining notes are on the crystal's structure and ground state.", "With spin–orbit coupling a gap in r²SCAN is usually too narrow, so it needn't be nearer the real one than the gap without."], "caution": "The crystal's structure or ground state is in some doubt; see the notes after the results.", "structure": {"cell": {"a": 10.191}, "sites": [["Bi", "24f", 0.0165, 0.1762, 0.6813], ["Ge", "2a", 0, 0, 0], ["O", "8c", 0.1004, 0.1004, 0.1004], ["O", "8c", 0.3049, 0.3049, 0.3049], ["O", "24f", 0.0127, 0.3663, 0.2514]], "relaxed_in": "r²SCAN", "starting_structure": "a measured one from the Crystallography Open Database"}, "values": {"host_band_gap_eV": 3.62, "stable_charges": [1, 0], "further_charges_may_be_stable": true, "transition_levels": [{"charges": "+1/0", "above_valence_band_eV": 3.02, "below_conduction_band_eV": 0.6}]}, "ground_state": {"method": "r²SCAN", "program": "our DFT code", "energy_above_hull_meV_per_atom": 0, "magnetic_order": "none"}, "notes_on_the_results": {"notes": ["VASP then ran HSE06 on three of the defect's structures and on the perfect cell, with the atoms held. Those are the states that were stable in r²SCAN or might become so, and the hybrid hasn't tested any other charge. The valence-band top is the perfect cell's highest level, moved by r²SCAN's step from its k-point to the true top, and the gap of 3.6 eV is HSE06's by our DFT code. These values leave out spin–orbit coupling, which narrows the ground state's gap by 0.32 eV.", "As the Fermi level rises through the gap, the defect's charge goes from +1 to 0. (+1/0) lies 3.02 eV above the valence-band top and 0.60 eV below the conduction-band bottom. No negative state was found to be stable in the gap (but no starting structure put a second electron into the first one's distortion).", "Counting from the valence-band top, the study from r²SCAN's energies, in the same gap, has (+1/0) at 3.03 eV. That study's energy at a charge of 0 isn't plain r²SCAN's, whose self-interaction tends to spread a carrier. The trapped electron's energy is taken from its orbital, as calculated in the same structure without that carrier.", "At a charge of +1, it has 4 O at 1.73 Å, where Ge had 4 O at 1.77 Å. At a charge of 0, with one unpaired electron and 92% of the atoms' spin on one V, it has 4 O at 1.79 Å, where Ge had 4 O at 1.77 Å.", "With self-interaction taken out, the study in r²SCAN traps an electron 0.59 eV from the conduction-band bottom, at a charge of 0. Methods can differ by half an eV or more on such a carrier, even on one structure.", "The remaining notes are on the crystal's structure and ground state.", "The ground state's band edges weren't searched for again with spin–orbit coupling, so its gap with that may be too wide.", "Without spin–orbit coupling, a wide gap in r²SCAN of an oxide of Bi is typically within about 10% of the measured edge of absorption."]}, "run_times": {"this_property": ["Our DFT code, r²SCAN single point (33 atoms, 5×5×5 k-mesh): 55 s on 4 vCPUs (Intel Xeon 6975P-C).", "Our DFT code, HSE06 single point with band energies (33 atoms, 3×3×3 k-mesh, bands at 2 k-points): 2.7 min on 16 vCPUs (Intel Xeon).", "Our DFT code, r²SCAN single point with band energies (33 atoms, 32 k-points, bands at 4 k-points): 27 s on 4 vCPUs (AMD EPYC).", "Our DFT code, r²SCAN DFPT Γ-point phonons, permittivity and Born charges with their ground state (33 atoms, 3×3×3 k-mesh, further k-points of its own for the field's response): 2.0 min on 16 vCPUs (AMD EPYC).", "pydefect, finite-size charge corrections, 15 runs: 2 to 4 s each on 4 vCPUs (AMD EPYC), summing to 38 s.", "Its runs, timed or not, include those on the perfect crystal, and the semilocal search for the defect's structures."]}}